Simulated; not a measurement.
{"formula": "Pb4TiO6", "space_group": "Cc", "property": "pair of antisites", "of": {"defect": "Pb and Ti on each other's sites", "charge": 0}, "method": {"name": "r²SCAN supercell, relaxed in a fixed cell", "program": "dft", "known_error": "It wasn't checked against measurement; in our tests larger cells changed it by up to 0.52 eV, and may change it by more where the two atoms aren't neighbours or leave their sites."}, "notes": ["Only the neutral defect was calculated, though in a crystal with a gap a charged one may cost less.", "An element's sites are numbered in the order in which the structure lists them.", "The values leave out spin–orbit coupling.", "The remaining notes are on the crystal's structure and ground state.", "The gap in r²SCAN is typically 20 to 30% too narrow, by our tests.", "With spin–orbit coupling a gap in r²SCAN is usually too narrow, so it needn't be nearer the real one than the gap without."], "structure": {"cell": {"a": 10.352, "b": 6.682, "c": 12.624, "beta": 106.59}, "sites": [["Pb", "4a", 0, 0.1479, 0], ["Pb", "4a", 0.0874, 0.3213, 0.3083], ["Pb", "4a", 0.2332, 0.2401, 0.6434], ["Pb", "4a", 0.3548, 0.1633, 0.9696], ["Ti", "4a", 0.3621, 0.2651, 0.2277], ["O", "4a", 0.0042, 0.3694, 0.8143], ["O", "4a", 0.073, 0.2791, 0.4838], ["O", "4a", 0.2187, 0.1066, 0.1679], ["O", "4a", 0.3084, 0.4192, 0.329], ["O", "4a", 0.3952, 0.4001, 0.1093], ["O", "4a", 0.3936, 0.1208, 0.5697]], "relaxed_in": "r²SCAN", "starting_structure": "a calculated one from the Alexandria database"}, "values": {"energy_to_exchange_two_nearby_atoms_eV": null}, "ground_state": {"method": "r²SCAN", "program": "dft", "energy_above_hull_meV_per_atom": 101, "magnetic_order": "none"}, "notes_on_the_results": {"notes": ["Its energy isn't settled. Of the 25 atoms over 5.1 Å away, it moves 19 by more than the 0.5 Å that is allowed. The largest such move is O's 1.83 Å, so the supercell may be too small for it, or the crystal unstable. The crystal itself has a lower form, into which the defect lets it relax. With both atoms back on their own sites, the supercell of 66 atoms relaxes to 7 meV per atom under the crystal, or 0.45 eV in all. There O has moved furthest, by 2.16 Å, and to within 0.1 Å the space group is P1. In a supercell of 66 atoms that repeats every 10.4 Å, the calculation gave −0.25 eV for the exchange of Pb1–Ti (3.37 Å). The swap is set against the supercell relaxed without it, which lies 0.45 eV under the undistorted crystal. A lone swap's energy in this crystal may be very different, so nothing here counts as a value. A learned potential (PET-OMat) gave DFT its first guess."]}, "run_times": {"this_property": ["The learned potential PET-OMat, relaxations of a supercell with an antisite pair (66 atoms, 6 defect positions): 3.1 min on 16 vCPUs (AMD EPYC).", "r²SCAN relaxation in a fixed cell, 7 runs (66 atoms, 5 k-points): from 30 s (8 steps) to 1.9 min (17 steps) on 16 vCPUs (AMD EPYC), summing to 7.6 min.", "r²SCAN single point, 14 runs (66 atoms): from 22 s (5 k-points, spin-polarised) to 43 s (18 k-points) on 16 vCPUs (AMD EPYC), summing to 7.4 min.", "r²SCAN single point, 2 runs (22 atoms): 16 s (15 k-points) and 41 s (54 k-points) on 4 vCPUs (AMD EPYC).", "Together these used 4.9 vCPU-hours.", "Its runs, timed or not, include those on the perfect crystal."]}}